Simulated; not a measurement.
{"formula": "CaIn2P2", "space_group": "R-3m", "property": "infrared spectrum", "method": {"name": "r²SCAN+rVV10, from the harmonic vibrations at Γ and the Born charges, with the response to a field in r²SCAN", "program": "dft", "known_error": "In our tests of r²SCAN on 200 measured infrared and Raman lines of 41 crystals, half of the frequencies were within 1.6% and nine in ten within 7%, soft ones worst, but no intensity was compared with a measurement."}, "notes": ["By symmetry, the optical modes are 2A1g + 2Eg, seen in Raman spectra alone; and 2A2u + 2Eu, seen in infrared spectra alone.", "Only a few kinds of bond are examined in naming a mode's motion, so it may also stretch others.", "The lines are at their harmonic, transverse frequencies. Stability away from Γ wasn't calculated. Intensities are areas, averaged over directions and for a mole of the formula as it's written. A relative one has the largest as 100, and is null where symmetry forbids the line. Brackets give the direction of the field that is absorbed. Only the main shares of the kinetic energy are given."], "caution": "The crystal's structure or ground state is in some doubt; see the notes after the results.", "values": {"infrared_active_lines": 4, "strongest_line_cm-1": 264, "its_intensity_km_per_mol": 1983, "total_intensity_km_per_mol": 3048, "highest_polar_longitudinal_frequency_cm-1": 334, "lines": [{"frequency_cm-1": 66, "symmetry": "Eg", "relative_intensity": null, "raman_active": true, "kinetic_energy": "In 89%"}, {"frequency_cm-1": 140, "symmetry": "Eu (⊥ c)", "relative_intensity": 0, "raman_active": false, "kinetic_energy": "Ca 79%, In 19%"}, {"frequency_cm-1": 165, "symmetry": "A1g", "relative_intensity": null, "raman_active": true, "kinetic_energy": "In 79%, P 21%"}, {"frequency_cm-1": 208, "symmetry": "A2u (∥ c)", "relative_intensity": 1, "raman_active": false, "kinetic_energy": "Ca 70%, In 23%"}, {"frequency_cm-1": 230, "symmetry": "A2u (∥ c)", "relative_intensity": 52, "raman_active": false, "kinetic_energy": "P 75%, Ca 18%"}, {"frequency_cm-1": 264, "symmetry": "Eu (⊥ c)", "relative_intensity": 100, "raman_active": false, "kinetic_energy": "P 80%", "motion": "stretches In–P"}, {"frequency_cm-1": 264, "symmetry": "Eg", "relative_intensity": null, "raman_active": true, "kinetic_energy": "P 89%", "motion": "stretches In–P"}, {"frequency_cm-1": 289, "symmetry": "A1g", "relative_intensity": null, "raman_active": true, "kinetic_energy": "P 79%, In 21%", "motion": "stretches In–P"}]}, "structure": {"cell": {"a": 4.037, "c": 26.088}, "sites": [["Ca", "3a", 0, 0, 0], ["In", "6c", 0, 0, 0.4468], ["P", "6c", 0, 0, 0.265]], "relaxed_in": "r²SCAN+rVV10", "starting_structure": "a calculated one from the Alexandria database"}, "ground_state": {"method": "r²SCAN+rVV10", "program": "dft", "energy_above_hull_meV_per_atom": 0, "magnetic_order": "none"}, "notes_on_the_results": {"notes": ["The Born charges, as means over directions and each element's atoms, are 2.77 for Ca, 2.06 for In and −3.44 for P. A line's dipole needn't follow from the mean Born charges, since their principal values run from 2.33 to 3.65 for Ca and from 1.49 to 2.34 for In.", "The remaining notes are on the crystal's structure and ground state.", "At its size, the gap in r²SCAN+rVV10 is typically 20 to 40% too narrow, by our tests, and can be under half the real one."]}, "run_times": {"this_property": ["r²SCAN+rVV10 finite-difference Γ-point phonons with their ground state (5 atoms, 242 k-points): 22 s on 16 vCPUs (Intel Xeon).", "r²SCAN DFPT permittivity and Born charges with their ground state (5 atoms, 242 k-points, 512-point k-mesh for the density and further k-points of its own for the field's response): 27 s on 16 vCPUs (AMD EPYC).", "Together these used 13 vCPU-minutes."]}}